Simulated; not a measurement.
{"formula": "Sn", "space_group": "I4/mmm", "property": "plasma frequency and Fermi velocity", "method": {"name": "r²SCAN", "program": "The DFT code and BoltzTraP2 26.3.1", "known_error": "In our tests on 28 metals, its plasma frequencies missed the measured ones by 13% in the median and were mostly too high, most of all in the magnets Fe and FeSn, at 1.7 and 2.6 times the measured."}, "notes": ["BoltzTraP2 interpolated the bands from 641 irreducible k-points. The sums over the Fermi surface are at 300 K, without spin–orbit coupling. The plasma frequency is Drude's, unscreened. All electrons are taken to have one mean free path λ, which isn't calculated. Correlations that make electrons heavier are left out.", "The remaining notes are on the crystal's structure and ground state.", "A real form can lie above another if it is made at high pressure or temperature. DFT can also misrank two forms, as r²SCAN puts rutile above anatase, and hcp Co above bcc.", "r²SCAN puts grey tin, the reference for Sn, about 0.1 eV per atom too far below white tin, the metal (against the real difference in Mehl et al., arXiv:2010.07168). So a metal's formation energy can be about 0.1 eV too high for each Sn atom, as our fit to measured intermetallics also finds, with a wide scatter. That changes its energy above the hull only where elemental Sn is a competing phase."], "caution": "The crystal's structure or ground state is in some doubt; see the notes after the results.", "structure": {"cell": {"a": 4.056, "c": 3.31}, "sites": [["Sn", "2a", 0, 0, 0]], "relaxed_in": "r²SCAN", "starting_structure": "a calculated one from the Open Quantum Materials Database"}, "values": {"plasma_frequency_eV": 11.35, "rms_fermi_velocity_1e5_m_per_s": 16.1, "resistivity_times_mean_free_path_1e-16_ohm_m2": 6.24, "lowest_plasma_frequency_eV": 10.91, "highest_plasma_frequency_eV": 12.19, "resistivity_times_mean_free_path_along_best_axis_1e-16_ohm_m2": 5.46, "resistivity_times_mean_free_path_along_worst_axis_1e-16_ohm_m2": 6.72}, "ground_state": {"method": "r²SCAN", "program": "dft", "energy_above_hull_meV_per_atom": 230, "magnetic_order": "none"}, "notes_on_the_results": {"notes": ["The plasma frequency is 10.91 eV in the ab plane and 12.19 along c, with a root mean square of 11.35. On their own k-mesh, these sums have 0.52 states per eV and atom at the Fermi level.", "The resistivity times λ is 6.72 × 10⁻¹⁶ Ω m² in the ab plane and 5.46 along c, with a harmonic mean of 6.24.", "The remaining notes are on the crystal's structure and ground state.", "Another structure of this formula, a measured one (COD 9008568) in space group Fd-3m, lies 230 meV per atom below the crystal."]}, "run_times": {"this_property": ["r²SCAN single point with band energies, 3 runs (1 atom, 1,536 k-points): from 8 s (bands at 244 k-points) to 10 s (bands at 320 k-points) on 4 vCPUs (Intel Xeon), summing to 26 s.", "BoltzTraP2, band interpolation and Boltzmann transport, 2 runs (1 atom, 3 bands): 7 s (244 irreducible k-points) and 7 s (641 irreducible k-points) on 4 vCPUs (AMD EPYC).", "Together these used 2.7 vCPU-minutes."]}}